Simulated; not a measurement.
{"formula": "In5Ga4Sn", "space_group": "Cm", "property": "Mössbauer parameters", "of": {"nucleus": "119Sn"}, "method": {"name": "r²SCAN", "program": "dft", "known_error": "In our tests its isomer shifts missed 27 measured ones by 0.12 mm/s on average, and its splittings were typically a quarter off, and too large for tin(II)."}, "notes": ["The parameters are for atoms at rest. Velocities are for the γ ray of 23.87 keV. The splitting has the sign of eQVzz, for the excited level's tabulated quadrupole moment Q of −132 mb (Stone, IAEA, INDC(NDS)-0833, 2021).", "The isomer shift is against CaSnO₃ or SnO₂, from the density at the nucleus by a straight line that is fitted to the measured shifts of 27 sites. How well it ranks similar crystals hasn't been tested.", "Spin–orbit coupling is left out, which can move the gradients at and beside In and Sn. In our tests it moved some heavy elements' by next to nothing, and Bi's in Bi₂Se₃ by over half.", "Where the asymmetry is near 1, the signs and Vzz's axis say little.", "The remaining notes are on the crystal's structure and ground state.", "r²SCAN puts grey tin, the reference for Sn, about 0.1 eV per atom too far below white tin, the metal (against the real difference in Mehl et al., arXiv:2010.07168). So a metal's formation energy can be about 0.1 eV too high for each Sn atom, as our fit to measured intermetallics also finds, with a wide scatter. That changes its energy above the hull only where elemental Sn is a competing phase."], "caution": "The crystal's structure or ground state is in some doubt; see the notes after the results.", "values": {"sites": {"Sn": {"isomer_shift_mm_per_s": 2.57, "quadrupole_splitting_mm_per_s": 1.08, "Vzz_1e21_V_per_m2": -11.6, "asymmetry": 0.88, "Vzz_axis": "at 35° to its shortest bond (to In)"}}}, "structure": {"cell": {"a": 13.861, "b": 3.601, "c": 11.57, "beta": 55.84}, "sites": [["In", "2a", 0, 0, 0], ["In", "2a", 0.1145, 0, 0.6822], ["In", "2a", 0.186, 0, 0.3823], ["In", "2a", 0.3986, 0, 0.7628], ["In", "2a", 0.5801, 0, 0.1744], ["Ga", "2a", 0.4898, 0, 0.4685], ["Ga", "2a", 0.6995, 0, 0.8546], ["Ga", "2a", 0.8164, 0, 0.5747], ["Ga", "2a", 0.8784, 0, 0.3095], ["Sn", "2a", 0.2931, 0, 0.0725]], "relaxed_in": "r²SCAN", "starting_structure": "a calculated one from the Alexandria database"}, "ground_state": {"method": "r²SCAN", "program": "dft", "energy_above_hull_meV_per_atom": 82, "magnetic_order": "none"}, "notes_on_the_results": {"notes": ["By Löwdin's projections, Sn's valence shell holds 1.47 s and 2.41 p electrons, of which the p orbital along the axis of Vzz holds 0.88 electrons, and the two across it 0.76 each on average. These counts move charge from anions to cations, so they compare only between sites with like neighbours, and to about 0.03 electron. In our tests an imbalance of under 0.2 electron followed the gradient poorly. In a few test crystals an s electron was worth about +3.6 mm/s of shift, and a p electron −0.4.", "The remaining notes are on the crystal's structure and ground state.", "The crystal's relaxation moved far from the starting structure."]}, "run_times": {"this_property": ["r²SCAN single point with electric field gradients, 2 runs (10 atoms): 44 s (864 k-points) and 67 s (1,728 k-points) on 16 vCPUs (AMD EPYC).", "r²SCAN single point (10 atoms, 384 k-points): 26 s on 16 vCPUs (AMD EPYC).", "Together these used 37 vCPU-minutes."]}}